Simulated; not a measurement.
{"formula": "Pd8SnAs2", "space_group": "P-1", "property": "electric field gradients and quadrupole couplings", "method": {"name": "r²SCAN", "program": "dft", "known_error": "In our tests on 74 crystals, 83 quadrupole couplings of various elements lay typically 10% from the measured ones, and within 25% four times in five, though small ones can be far off."}, "notes": ["The gradients are for atoms at rest. Vzz is the tensor's principal value of largest size. A coupling is the size of eQVzz/h, for the isotope's tabulated quadrupole moment Q (Stone, IAEA, INDC(NDS)-0833, 2021). A site's number counts its element's sites in the structure's order.", "Spin–orbit coupling is left out, which can move the gradients at and beside Sn. In our tests it moved some heavy elements' by next to nothing, and Bi's in Bi₂Se₃ by over half."], "caution": "Some of these results are doubtful; see the notes after them.", "values": {"sites": {"Pd1": {"Vzz_1e21_V_per_m2": null}, "Pd2": {"Vzz_1e21_V_per_m2": null}, "Pd3": {"Vzz_1e21_V_per_m2": null}, "Pd4": {"Vzz_1e21_V_per_m2": null}, "Sn": {"Vzz_1e21_V_per_m2": 16.4, "asymmetry": 0.37}, "As": {"Vzz_1e21_V_per_m2": -5.74, "asymmetry": 0.07, "Vzz_axis": "at 36° to its shortest bond (to Pd)", "isotope": "75As", "quadrupole_coupling_size_MHz": 43.1, "highest_NQR_line_MHz": 21.6}}}, "structure": {"cell": {"a": 4.803, "b": 5.724, "c": 7.257, "alpha": 111.67, "beta": 104.47, "gamma": 97.05}, "sites": [["Pd", "2i", 0.1448, 0.8921, 0.3518], ["Pd", "2i", 0.2008, 0.4194, 0.382], ["Pd", "2i", 0.2452, 0.5912, 0.9599], ["Pd", "2i", 0.3846, 0.9089, 0.7667], ["Sn", "1a", 0, 0, 0], ["As", "2i", 0.4008, 0.3068, 0.6801]], "relaxed_in": "r²SCAN", "starting_structure": "a calculated one from the Alexandria database"}, "ground_state": {"method": "r²SCAN", "program": "dft", "energy_above_hull_meV_per_atom": 20, "magnetic_order": "none"}, "notes_on_the_results": {"notes": ["In 10²¹ V/m², Vzz comes out as +3.1 (asymmetry 0.15) at Pd1, +4.58 (asymmetry 0.26) at Pd2, −4.32 (asymmetry 0.53) at Pd3 and −2.81 (asymmetry 0.73) at Pd4. That isn't given as a value, since it's what is left of large parts that cancel, on which our codes have disagreed.", "By Löwdin's projections, As's p orbital along the axis of Vzz holds 1.19 electrons, and the two across it 1.14 each on average. These counts move charge from anions to cations, so they compare only between sites with like neighbours, and to about 0.03 electron. In our tests an imbalance of under 0.2 electron followed the gradient poorly.", "At Sn, a coarser mesh of k-points may change the gradient by up to a quarter, or by 0.04 × 10²¹ V/m² where it is small."]}, "run_times": {"this_property": ["r²SCAN single point with electric field gradients, 2 runs (11 atoms): 27 s (560 k-points) and 50 s (1,215 k-points) on 16 vCPUs (AMD EPYC).", "r²SCAN single point (11 atoms, 560 k-points): 39 s on 16 vCPUs (AMD EPYC).", "Together these used 31 vCPU-minutes."]}}